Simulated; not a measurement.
{"formula": "Mo2RhPt", "space_group": "Pmm2", "property": "electric field gradients and quadrupole couplings", "method": {"name": "r²SCAN", "program": "dft", "known_error": "These runs use's own PAW data, which differ from the ground state's."}, "notes": ["The gradients are for atoms at rest. Vzz is the tensor's principal value of largest size. A coupling is the size of eQVzz/h, for the isotope's tabulated quadrupole moment Q (Stone, IAEA, INDC(NDS)-0833, 2021). A site's number counts its element's sites in the structure's order.", "Spin–orbit coupling is left out, which can move the gradients at and beside Pt. In our tests it moved some heavy elements' by next to nothing, and Bi's in Bi₂Se₃ by over half.", "We haven't compared a gradient at Pt with measurement, so the known error doesn't cover it."], "caution": "Some of these results are doubtful; see the notes after them.", "structure": {"cell": {"a": 2.73, "b": 4.437, "c": 4.882}, "sites": [["Mo", "1a", 0, 0, 0], ["Mo", "1b", 0, 0.5, 0.3326], ["Rh", "1c", 0.5, 0, 0.4944], ["Pt", "1d", 0.5, 0.5, 0.8314]], "relaxed_in": "r²SCAN", "starting_structure": "a calculated one from the Open Quantum Materials Database"}, "values": {"sites": {"Mo1": {"Vzz_1e21_V_per_m2": -5.27, "asymmetry": 0.17, "isotope": "95Mo", "quadrupole_coupling_size_MHz": 2.8, "highest_NQR_line_MHz": 0.836}, "Mo2": {"Vzz_1e21_V_per_m2": -6.2, "asymmetry": 0.03, "isotope": "95Mo", "quadrupole_coupling_size_MHz": 3.3, "highest_NQR_line_MHz": 0.99}, "Rh": {"Vzz_1e21_V_per_m2": 1.51, "asymmetry": 0.62}, "Pt": {"Vzz_1e21_V_per_m2": 11.2, "asymmetry": 0.12, "Vzz_axis": "along a (towards a neighbouring Pt)"}}}, "ground_state": {"method": "r²SCAN", "program": "dft", "energy_above_hull_meV_per_atom": 0, "magnetic_order": "none"}, "notes_on_the_results": {"notes": ["By Löwdin's projections in the DFT code, Pt's d orbitals hold 8.76 electrons, and dxy + dx²−y² − (dxz + dyz)/2 − dz² is +0.01, with z along the axis of Vzz. These counts move charge from anions to cations, so they compare only between sites with like neighbours, and to about 0.03 electron. A positive imbalance makes Vzz more positive, but uneven p orbitals, which aren't counted, often outweigh it.", "The gradient at Pt is what is left of large parts that cancel.", "At Mo1, Mo2 and Rh, a coarser mesh of k-points may change the gradient by up to a quarter, or by 0.04 × 10²¹ V/m² where it is small."]}, "run_times": {"this_property": ["r²SCAN single point with electric field gradients (4 atoms, 16,704 k-points): 71 s on 16 vCPUs (Intel Xeon).", "r²SCAN single point with electric field gradients on a coarser k-mesh as a check (4 atoms, 6,552 k-points): 1.9 min on 4 vCPUs (Intel Xeon).", "r²SCAN single point (4 atoms, 3,520 k-points): 47 s on 4 vCPUs (AMD EPYC).", "Together these used 30 vCPU-minutes."]}}